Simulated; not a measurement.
{"formula": "La8Co3Pt", "space_group": "P1", "property": "orbital make-up of the electronic states", "method": {"name": "r²SCAN, with Löwdin's projections of the states", "program": "our DFT code", "known_error": "In our tests on 61 crystals, our DFT code and VASP agreed within 0.05 eV on a centre and 1 point on a share nine times in ten, but another choice of orbitals often changes a share by 10 to 60% of itself, and typically moves a centre by 0.1 eV, or by 0.3 for an early metal's d and 0.7 for a metal's p."}, "notes": ["Our DFT code projects the states on free atoms' orbitals, made orthogonal by Löwdin's method, and our own script averages over energy, so counts and shares are approximate.", "A shell's centre is the mean energy of the middle 80% of its filled states, over all its element's atoms, and its marks are the means around their 10% and 90% points. Its count includes its share of the bonds, so a formally empty shell has one too.", "Energies are from the Fermi level, and states are counted down to −12 eV, or −17 for La 5d. A shell may have gaps between its marks, so its centre is a mean and needn't be a level. Weight in a distant band can pull a mark far out, and the centre too.", "Densities of states are of both spins, and are converged to about 5%, except beside narrow peaks and in dips. Those at the Fermi level are averaged over about 0.1 eV, so beside a steep edge they take in its tail.", "The rest of the states lies in shells that aren't named, such as most elements' outer s, or in no orbital, as between the atoms. Most metals' empty p shells aren't projected on, so their neighbours' counts and shares take in part of that weight.", "The d shell of La is wide enough to take in part of the neighbours' states, so its weight in the filled states and at the Fermi level can be too high.", "The f shell of La is empty in the free atom, so its count is mixed in from other states, and its weight in the filled states and at the Fermi level depends much on the projection.", "These states are calculated without spin–orbit coupling, which would split Pt 5d.", "The remaining notes are on the crystal's structure and ground state.", "r²SCAN puts the magnetic metals Cr, Fe and Co too low in energy beside many of their compounds, so one that has been made can seem unstable, most of all where that element is among its competing phases."], "caution": "The crystal's structure or ground state is in some doubt; see the notes after the results.", "structure": {"cell": {"a": 6.514, "b": 7.158, "c": 8.041, "alpha": 70.18, "beta": 77.91, "gamma": 79.39}, "sites": [["La", "1a", 0, 0, 0], ["La", "1a", 0.0213, 0.8468, 0.4805], ["La", "1a", 0.097, 0.3185, 0.5008], ["La", "1a", 0.4427, 0.1901, 0.1652], ["La", "1a", 0.4535, 0.6948, 0.7644], ["La", "1a", 0.5836, 0.1432, 0.7219], ["La", "1a", 0.6093, 0.6594, 0.3258], ["La", "1a", 0.9318, 0.4913, 0.0087], ["Co", "1a", 0.4707, -0.0019, 0.492], ["Co", "1a", 0.5747, 0.8228, 1.0178], ["Co", "1a", 0.8157, 0.1236, 0.3289], ["Pt", "1a", 0.2276, 0.6363, 0.1713]], "relaxed_in": "r²SCAN", "starting_structure": "a calculated one from the Alexandria database"}, "values": {"filled_shells": {"La 5d": {"electrons_per_atom": 2.3, "centre_eV": -1.55, "lower_mark_eV": -3.4, "upper_mark_eV": -0.3}, "La 4f": {"electrons_per_atom": 0.2, "centre_eV": -1.46, "lower_mark_eV": -3.1, "upper_mark_eV": -0.3}, "Co 3d": {"electrons_per_atom": 7.9, "centre_eV": -1.7, "lower_mark_eV": -2.4, "upper_mark_eV": -0.8}, "Pt 5d": {"electrons_per_atom": 8.8, "centre_eV": -3.75, "lower_mark_eV": -4.0, "upper_mark_eV": -2.9}}, "states_at_the_fermi_level_per_eV_per_atom": 0.74, "mean_states_per_eV_per_atom_in_ranges_from_the_fermi_level": {"−1.5 to 0 eV": 1.18, "−0.3 to 0 eV": 0.81, "0 to 0.3 eV": 0.81, "0 to 1.5 eV": 1.22}, "shares_at_the_fermi_level_percent": {"La 5d": 61, "Co 3d": 15, "La 4f": 6, "Pt 5d": 1, "the rest": 16}, "states_at_the_fermi_level_per_eV_per_atom_of_its_element": {"La 5d": 0.68, "La 4f": 0.066, "Co 3d": 0.43, "Pt 5d": 0.13}}, "ground_state": {"method": "r²SCAN", "program": "our DFT code", "energy_above_hull_meV_per_atom": 88, "magnetic_order": "antiferromagnetic", "kind_of_order_is_decided_in_this_method": false}, "notes_on_the_results": {"notes": ["Within 1.5 eV of the Fermi level the density of states, per eV and atom and averaged over about 0.1 eV, is highest (1.67) at the upper end of that range. Within 1.5 eV of the Fermi level it is lowest (0.74) at −0.05 eV.", "The remaining notes are on the crystal's structure and ground state.", "The magnetic order is undecided, since the lowest states are too close to rank with confidence. DFT often gives a metal weak moments that the real one lacks, so this one's may not be real."]}, "run_times": {"this_property": ["Our DFT code, r²SCAN single point with density of states (24 atoms, 80 k-points, 504-point k-mesh for the density of states, spin-polarised): 50 min on 16 vCPUs (Intel Xeon)."]}}